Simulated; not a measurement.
{"molecule": "ClCO", "what": "The cross section and rate for the ionisation of chloroformyl radical by electrons, with its polarisability, in the gas", "formula": "CClO", "about": "Each species is calculated as one molecule in vacuum, in its lowest form found. Molecules are chosen to fill series, and some have never been made.", "series": ["The ions of the acyl radicals XCO, in the gas", "The ions of MOCl, in the gas", "The ions of C(O)X, in the gas", "The ions of COClₙ, in the gas"], "method": {"structure": "The lowest form found of the neutral, a doublet, from starts that the learned potential OrbMol-v2 proposed. It was relaxed in ωB97X-D3(BJ), in PySCF.", "cross_section": "The binary-encounter-Bethe (BEB) model of Kim and Rudd (Phys. Rev. A 50, 3954), a formula with no fitted constant, on the binding and kinetic energies of Hartree–Fock orbitals from PySCF 2.15.1. Those are in def2-TZVP. The level with the largest share (96%) of the orbital that ωB97X-D3(BJ)'s ion lacks is moved to ωB97M-V's vertical ionisation energy, as is any that lies above that, and the others keep Hartree–Fock's energies, which are often too deep. The rates depend strongly on those levels, so they're rougher than the peak. It's the total over all the ions that a collision gives, but leaves out excitation followed by autoionisation. Orbitals of like energies are listed together. Atoms beyond Ne have that basis uncontracted, and SBKJC core potentials, after Huo and Kim (Chem. Phys. Lett. 319, 576). Ionisation from those cores is left out.", "on_G₀W₀'s_levels": "The same sum, on ωB97X-D3(BJ)'s orbitals in that basis, with their binding energies from PySCF's G₀W₀ (density-fitted, by analytic continuation), and with no level moved. Each estimates a band of the photoelectron spectrum, without spin–orbit coupling, though beyond about 20 eV a real band often breaks up into satellites. Levels that DFT puts deeper than 40 eV only keep DFT's energies, and are marked so. A level's make-up is Löwdin's, in the free atoms' orbitals. Each spin has levels of its own, which only roughly stand for the ion's multiplets.", "dipole_and_polarisability": "ωB97M-V without its VV10 term, in PySCF, with all electrons in x2c-TZVPPall and diffuse functions. The polarisability is the electronic part alone, from the dipole in small static fields."}, "checks_against_measurements": ["On 13 measured peak cross sections of main-group molecules (etchants, CO2 and halides of Si, Ga, Ge and Sn), BEB on Hartree–Fock's levels is off by a mean of 1.54 Å² (20.6%), and it misses the limits that were set beforehand (20% in values, 50% in their differences, and 85% of those with the right sign). Its mean signed error is -9.8%, and its largest is 3.71 Å². Its differences between related molecules are 38% off, and 10 of the 11 that are clearly not zero have the right sign. On those 13, BEB on G₀W₀'s levels is off by 22.7%, and misses the limits too. On 7 more (alcohols, oxides of nitrogen and C2H2), which are too few to judge, the two are off by 12.5% and 20.6%, or 16.1% and 19.5% with a rough value for SiMe4.", "The rates, and the cross sections away from the peak, aren't checked.", "On 240 measured photoelectron bands up to 20 eV, of 50 small closed-shell molecules with no metal (matched in order), G₀W₀ is off by a mean of 0.24 eV (1.6%) and at most 1.0 eV, which passes the limit of 3% that was set beforehand. On 58 measured first bands of closed shells, many with heavy atoms, G₀W₀ is off by a mean of 0.15 eV (1.3%) and at most 0.5 eV, which passes the limit of 3% that was set beforehand. Radicals' aren't checked.", "On 16 measured polarisabilities (of hydrides, halides, three metallocenes and OsO4), ωB97M-V is off by a mean of 0.31 Å³ (3.6%), which passes the limit of 6% that was set beforehand, as do its trends. It had no case like this one, so this counts as unchecked."], "vertical_ionisation_energy_eV": {"ωB97M-V": 10.05, "PBE0-D3(BJ)": 10.28, "r²SCAN-D4": 10.28, "B2GP-PLYP-D3(BJ)": 10.05, "CCSD(T)": 9.92}, "Hartree–Fock_orbitals_[binding_eV,kinetic_eV,electrons]": [[11.5, 46.8, 1, "moved to the ionisation energy"], [13.4, 29.0, 2], [13.6, 29.2, 2], [16.0, 44.8, 1], [17.2, 47.2, 2], [18.0, 41.9, 1], [18.9, 51.4, 1], [19.3, 46.8, 1], [21.3, 64.2, 1], [22.5, 58.1, 1], [30.8, 18.0, 1], [31.9, 18.6, 1], [40.7, 75.8, 2], [310.7, 436.2, 2], [561.7, 794.4, 2]], "BEB_cross_section_Å²": {"12 eV": 0.102, "15 eV": 0.454, "20 eV": 1.48, "30 eV": 3.32, "50 eV": 5.05, "70 eV": 5.56, "100 eV": 5.58, "200 eV": 4.61, "500 eV": 2.78, "1000 eV": 1.71}, "its_peak": {"eV": 84, "Å²": 5.63}, "BEB_rate_coefficient_for_Maxwellian_electrons_m³_per_s": {"kT = 2 eV": {"value": 7.2e-17, "with_the_methods'_highest_and_lowest_ionisation_energies": [6.6e-17, 7.6e-17]}, "kT = 3 eV": {"value": 7e-16, "with_the_methods'_highest_and_lowest_ionisation_energies": [6.6e-16, 7.1e-16]}, "kT = 5 eV": {"value": 5.4e-15, "with_the_methods'_highest_and_lowest_ionisation_energies": [5.2e-15, 5.4e-15]}, "kT = 10 eV": {"value": 3.2e-14, "with_the_methods'_highest_and_lowest_ionisation_energies": [3.2e-14, 3.3e-14]}}, "on_G₀W₀'s_levels": {"G₀W₀_levels_[binding_eV,kinetic_eV,electrons,make-up]": [[10.2, 48.3, 1, "30% Cl 3p, 24% O 2p"], [12.8, 30.3, 2, "86% Cl 3p"], [13.0, 30.2, 2, "88% Cl 3p"], [15.4, 45.7, 1, "47% O 2p, 24% C 2p"], [16.5, 49.1, 3, "54% O 2p, 32% C 2p"], [17.0, 47.8, 1, "39% O 2p, 28% Cl 3p"], [17.6, 50.7, 1, "46% O 2p, 24% Cl 3p"], [19.2, 59.3, 1, "40% O 2p"], [19.8, 55.5, 1, "30% O 2p, 21% C 2s"], [26.9, 18.8, 2, "74% Cl 3s"], [35.1, 76.9, 2, "57% O 2s"], [284.0, 435.5, 2, "100% C 1s", "DFT's"], [525.3, 793.7, 2, "100% O 1s", "DFT's"]], "BEB_cross_section_Å²": {"12 eV": 0.0878, "15 eV": 0.542, "20 eV": 1.74, "30 eV": 3.77, "50 eV": 5.63, "70 eV": 6.15, "100 eV": 6.12, "200 eV": 5.01, "500 eV": 3.01, "1000 eV": 1.84}, "its_peak": {"eV": 82, "Å²": 6.2}, "BEB_rate_coefficient_for_Maxwellian_electrons_m³_per_s": {"kT = 2 eV": 8e-17, "kT = 3 eV": 8e-16, "kT = 5 eV": 6.2e-15, "kT = 10 eV": 3.7e-14}, "agreement": "Its first level, at 10.21 eV, is 2% above ωB97M-V's vertical ionisation energy. Its peak is 10% above that on Hartree–Fock's levels, and its rate at kT = 3 eV is 15% above theirs."}, "in_ωB97M-V": {"dipole_moment_D": 0.62, "mean_polarisability_Å³": 4.68}, "atoms_in_ωB97X-D3(BJ)_Å": "C 0.000 0.000 0.000; O -1.094 -0.187 0.326; Cl 1.025 -0.975 -1.085", "run_times": ["ωB97X-D3(BJ) relaxations of a neutral species, with its vibrations, and its single points in four functionals and with spin–orbit coupling, and its ions at that structure, its Hartree–Fock orbitals and its dipole in small fields, in PySCF (3 atoms): 110 s on 4 vCPUs (AMD EPYC).", "ωB97X-D3(BJ) single points of a neutral and its cation, with the neutral's Hartree–Fock orbitals and G0W0 levels, in PySCF (3 atoms): 17 s on 4 vCPUs (AMD EPYC)."]}